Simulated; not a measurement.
{"formula": "Ca2Au5Ga3", "space_group": "Cmc2_1", "property": "plasma frequency and Fermi velocity", "method": {"name": "r²SCAN", "program": "The DFT code and BoltzTraP2 26.3.1", "known_error": "In our tests on 28 metals, its plasma frequencies missed the measured ones by 13% in the median and were mostly too high, most of all in the magnets Fe and FeSn, at 1.7 and 2.6 times the measured."}, "notes": ["BoltzTraP2 interpolated the bands from 651 irreducible k-points. The sums over the Fermi surface are at 300 K, without spin–orbit coupling. The plasma frequency is Drude's, unscreened. All electrons are taken to have one mean free path λ, which isn't calculated. Correlations that make electrons heavier are left out."], "values": {"plasma_frequency_eV": 3.69, "rms_fermi_velocity_1e5_m_per_s": 5.33, "resistivity_times_mean_free_path_1e-16_ohm_m2": 20.7, "lowest_plasma_frequency_eV": 2.55, "highest_plasma_frequency_eV": 4.5, "resistivity_times_mean_free_path_along_best_axis_1e-16_ohm_m2": 14.4, "resistivity_times_mean_free_path_along_worst_axis_1e-16_ohm_m2": 39.5}, "structure": {"cell": {"a": 4.529, "b": 24.383, "c": 7.151}, "sites": [["Ca", "4a", 0, 0.0207, 0], ["Ca", "4a", 0, 0.3228, 0.0514], ["Au", "4a", 0, 0.1023, 0.6975], ["Au", "4a", 0, 0.2084, 0.8612], ["Au", "4a", 0, 0.2101, 0.2779], ["Au", "4a", 0, 0.3803, 0.4697], ["Au", "4a", 0, 0.4468, 0.8029], ["Ga", "4a", 0, 0.1063, 0.3248], ["Ga", "4a", 0, 0.2767, 0.5711], ["Ga", "4a", 0, 0.4506, 0.1837]], "relaxed_in": "r²SCAN", "starting_structure": "a calculated one from the Alexandria database"}, "ground_state": {"method": "r²SCAN", "program": "dft", "energy_above_hull_meV_per_atom": 45, "magnetic_order": "none"}, "notes_on_the_results": {"notes": ["The plasma frequency is 4.50 eV along a, 3.74 along c and 2.55 along b, with a root mean square of 3.69. On their own k-mesh, these sums have 0.36 states per eV and atom at the Fermi level.", "The resistivity times λ is 14.4 × 10⁻¹⁶ Ω m² along a, 19.9 along c and 39.5 along b, with a harmonic mean of 20.7."]}, "run_times": {"this_property": ["r²SCAN single point with band energies, 7 runs (20 atoms, 120 k-points): from 51 s (bands at 51 k-points) to 5.2 min (bands at 320 k-points) on 16 vCPUs (Intel Xeon), summing to 21 min.", "BoltzTraP2, band interpolation and Boltzmann transport, 4 runs (20 atoms, 11 bands): from 4 s (51 irreducible k-points) to 5 s (651 irreducible k-points) on 4 vCPUs (AMD EPYC), summing to 17 s.", "Together these used 5.5 vCPU-hours."]}}